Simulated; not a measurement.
{"material": "amorphous SiO₂/largely crystalline HfO₂ with an oxide layer of Pm, at 3.6×10¹⁴ cations/cm²", "family": "thinner and thicker dipole layers between amorphous silica and largely crystalline hafnia", "design": {"dopant": "Pm", "codopant": null, "share": 50, "cations": 4}, "added_cations_1e14_per_cm2": {"Pm": 3.63}, "method": "Learned potentials made this structure. NEP89 quenched the two films, and PET-MAD relaxed them, and then, with every mass set to 25 u, melted the middle of the stack at 5000 K, held it at 3200 K for 4.5 ps, cooled it to 1400 K in 9 ps and then to 100 K, and relaxed it. r²SCAN in our DFT code at 500 eV (PAW, Γ point, dipole correction) then relaxed it for up to 12 steps, towards 0.12 eV/Å. Atoms tagged 0 stayed where the potentials put them, and those tagged 2 moved as one body. The undoped stacks' and crystalline oxides' values were calculated beforehand in our DFT code, with the same PAW files. A threshold shift is the vacuum step of a blank, which is the same stack with a layer of HfO₂, less this stack's. The learned potential is poor for open 4f shells, so it melted La in place of Pm, and only the DFT relaxation tells the two apart. There Pm is trivalent, with its 4f electrons held in the core, so their levels are left out of the gap. The blank's layer has as many cations as this one. What HSE06 adds to the blank is taken from a blank with eight. No cell was tested for whether bonds still join the silica to the hafnia.", "check_against_measurements": "At this dose the method failed its check. With La, Al and Y, mean shifts from the blank were 0.165 V off, where predicting no shift gives 0.166, though the three came out in the measured order. From the stack with no layer, which wasn't the check's zero, they were 0.05 V off. The measured values were interpolated or scaled from other doses, and the other elements and quantities are unchecked at this one. No measured shift was compared for Pm.", "limits": "There is no silicon channel, gate metal or fixed charge, and the layer was put at the interface by hand. The potentials have no explicit long-range electrostatics. PET-MAD's energies favour large dipoles more than r²SCAN's do, so it probably exaggerates differences between layers. The slab's free faces can set its gap. The melt's height is fixed by an assumed volume for each oxide, which the added thickness mostly repeats.", "note": "This is one small glass. Its step scatters from glass to glass by 0.6 to 1.2 V, depending on the layer, so only the mean of many is a prediction. A state's shares are as our DFT code divides it among the atoms, and another division would give other shares.", "caution": "Some of these results are doubtful; see the notes after them.", "zero_of_the_shifts": "The blank only adds HfO₂ to HfO₂, which should shift nothing, yet its vacuum step lies 0.21 ± 0.05 V from that of the stack with no layer, for an unknown cause. So the zero of these shifts is unsure by about that much, and those from the blank were mostly more negative than the measured ones.", "threshold_shift_of_all_cells_V": {"mean": -0.421, "standard_error": 0.082, "cells": 128, "mean_from_the_stack_with_no_layer": -0.207}, "r2SCAN": {"vacuum_step_hafnia_less_silica_eV": 0.027, "slab_gap_eV": 3.854, "highest_filled_state_shares": {"O": 0.95, "Si": 0.0, "Hf": 0.01, "Pm": 0.03}, "lowest_empty_state_shares": {"O": 0.68, "Si": 0.27, "Hf": 0.01, "Pm": 0.04}, "threshold_shift_V": -1.275, "largest_force_left_eV_per_angstrom": 0.082, "dopants": {"Pm": {"effective_coordination_number": 5.09, "oxygen_bond_angstrom": 2.345, "share_of_its_oxygens_on_Si": 0.47, "share_of_its_oxygens_on_Hf": 0.65}}, "Si_O_Si_bridges": 41, "oxygens_on_one_Si": 13, "O_O_bonds": 0}, "structure_from_the_learned_potentials": {"cell_angstrom": [10.5, 10.5, 28.0], "elements": "O O O O O O O O O O Si O O Si O Si O Si Si Si O O Si O Si Si O O O O O O O O O Si Si Si Si O O O O Si Si Si Si O O O O O O Si O Si Si Si O Si Si O O O Si O O O O O O O Hf O O Hf O O O Hf Hf O Hf O Hf Hf Hf Hf O Hf O O Hf O O O Hf Hf Hf O O O O O O O O O O O O Hf Hf O Hf Hf O O O Hf O O Hf O O O O O Hf O O O O O O Hf O O Hf O O O O Hf O O Pm Pm O Pm O Pm O O", "tags": "0000001010011001100101110011100000010111111100110101001010111010101111111112112222111122112121221122222111122212112212111111212121221221221122221111111111", "positions_angstrom": [[5.554, 1.892, 6.21], [6.562, 4.452, 5.702], [10.26, 9.547, 7.648], [0.335, 1.472, 8.766], [4.855, 10.169, 7.575], [3.696, 0.195, 5.234], [0.442, 4.592, 9.995], [0.95, 10.071, 5.321], [1.279, 9.501, 18.746], [6.982, 8.707, 7.676], [5.445, 3.518, 6.504], [3.831, 7.746, 10.929], [4.418, 2.196, 11.73], [2.313, 3.588, 6.138], [0.058, 5.784, 7.913], [3.54, 6.925, 9.416], [7.502, 4.68, 14.733], [0.138, 5.9, 6.299], [1.889, 1.726, 8.37], [4.803, 9.122, 11.245], [4.656, 7.613, 8.48], [2.019, 6.948, 8.939], [3.491, 6.137, 11.745], [8.229, 3.978, 9.532], [2.177, 0.62, 5.694], [10.296, 10.442, 8.976], [5.711, 6.74, 15.181], [0.766, 9.215, 12.887], [9.524, 2.534, 11.083], [8.821, 9.131, 5.617], [3.919, 3.954, 6.046], [5.776, 3.847, 8.094], [0.394, 7.495, 5.949], [2.238, 0.575, 7.302], [6.264, 9.827, 5.434], [6.01, 2.404, 12.145], [7.304, 8.705, 6.062], [6.616, 1.213, 15.069], [0.6, 6.137, 9.372], [10.351, 7.088, 10.409], [8.799, 0.296, 9.598], [6.362, 5.629, 10.166], [3.602, 5.503, 10.214], [3.173, 1.262, 11.172], [7.601, 5.665, 6.144], [6.919, 4.729, 8.898], [8.636, 1.169, 10.961], [5.721, 8.976, 12.479], [7.612, 5.646, 7.767], [1.724, 1.138, 11.95], [9.173, 5.46, 5.698], [9.504, 0.37, 12.138], [2.057, 3.175, 7.685], [10.387, 9.056, 6.105], [0.653, 9.889, 10.251], [5.102, 0.3, 6.09], [6.384, 5.572, 11.843], [5.566, 8.991, 8.44], [4.855, 5.785, 12.469], [0.603, 10.388, 11.826], [9.496, 4.087, 10.574], [7.103, 7.134, 5.607], [7.978, 1.939, 15.665], [1.957, 2.213, 5.272], [6.337, 5.287, 15.626], [1.336, 4.87, 5.788], [5.727, 9.418, 9.96], [7.234, 6.704, 12.602], [2.894, 1.65, 9.638], [9.291, 4.907, 11.954], [3.688, 10.25, 11.389], [7.068, 1.474, 11.27], [4.767, 8.018, 16.804], [10.171, 1.508, 17.02], [8.388, 6.952, 19.033], [1.326, 7.134, 21.234], [4.667, 4.259, 18.918], [6.571, 3.243, 17.72], [8.325, 5.768, 22.71], [10.076, 4.469, 22.338], [4.828, 1.884, 21.237], [4.828, 5.765, 22.706], [9.95, 5.615, 18.665], [8.527, 1.518, 19.089], [1.117, 2.908, 16.336], [8.28, 7.81, 17.062], [6.574, 9.717, 22.336], [6.578, 4.472, 22.337], [6.24, 1.995, 13.666], [6.504, 5.085, 18.777], [6.574, 8.245, 20.944], [8.369, 4.33, 19.075], [1.325, 1.883, 21.238], [1.34, 6.545, 19.076], [1.324, 8.574, 22.759], [8.324, 0.516, 22.713], [6.564, 8.291, 14.144], [10.185, 0.337, 18.684], [10.074, 9.719, 22.337], [3.077, 2.994, 20.952], [10.076, 2.995, 20.95], [8.323, 8.574, 22.756], [4.829, 3.325, 22.763], [2.958, 6.886, 16.981], [8.451, 8.003, 14.997], [4.896, 6.8, 18.813], [4.526, 1.616, 18.984], [4.822, 0.515, 22.708], [10.076, 8.244, 20.947], [3.076, 8.246, 20.946], [2.825, 1.576, 16.866], [8.325, 7.133, 21.231], [3.177, 5.591, 18.562], [2.107, 6.209, 12.456], [4.825, 7.133, 21.232], [3.077, 4.469, 22.339], [2.628, 4.043, 17.353], [1.326, 5.764, 22.707], [4.752, 8.969, 15.014], [4.541, 2.879, 17.305], [7.125, 5.871, 16.998], [5.06, 4.385, 15.981], [1.348, 8.079, 17.321], [10.241, 3.985, 17.505], [8.327, 3.326, 22.763], [10.218, 6.866, 17.064], [10.073, 5.716, 20.751], [6.55, 8.689, 17.207], [8.326, 1.882, 21.238], [3.491, 9.461, 17.371], [1.325, 3.322, 22.766], [3.068, 0.467, 20.752], [5.283, 1.352, 15.956], [3.076, 5.718, 20.752], [10.071, 0.466, 20.753], [2.942, 0.461, 18.641], [4.825, 8.573, 22.76], [6.573, 0.467, 20.752], [8.505, 2.808, 17.626], [1.298, 1.596, 19.134], [1.323, 0.514, 22.711], [6.577, 5.717, 20.749], [6.578, 2.996, 20.949], [3.074, 9.72, 22.337], [6.563, 3.927, 12.044], [9.402, 9.455, 17.396], [3.034, 0.074, 15.054], [10.365, 6.942, 12.644], [1.044, 1.393, 14.846], [9.797, 10.348, 15.121], [7.182, 10.258, 14.611], [9.064, 3.414, 13.822], [0.352, 4.022, 14.882], [1.243, 9.126, 15.674]]}, "structure_after_r2SCAN": {"cell_angstrom": [10.5, 10.5, 28.0], "elements": "O O O O O O O O O O Si O O Si O Si O Si Si Si O O Si O Si Si O O O O O O O O O Si Si Si Si O O O O Si Si Si Si O O O O O O Si O Si Si Si O Si Si O O O Si O O O O O O O Hf O O Hf O O O Hf Hf O Hf O Hf Hf Hf Hf O Hf O O Hf O O O Hf Hf Hf O O O O O O O O O O O O Hf Hf O Hf Hf O O O Hf O O Hf O O O O O Hf O O O O O O Hf O O Hf O O O O Hf O O Pm Pm O Pm O Pm O O", "tags": "0000001010011001100101110011100000010111111100110101001010111010101111111112112222111122112121221122222111122212112212111111212121221221221122221111111111", "positions_angstrom": [[5.554, 1.892, 6.21], [6.562, 4.452, 5.702], [10.26, 9.547, 7.648], [0.335, 1.472, 8.766], [4.855, 10.169, 7.575], [3.696, 0.195, 5.234], [0.453, 4.513, 9.953], [0.95, 10.071, 5.321], [1.519, 8.53, 18.547], [6.982, 8.707, 7.676], [5.445, 3.518, 6.504], [3.845, 7.6, 10.927], [4.396, 1.935, 11.798], [2.313, 3.588, 6.138], [0.058, 5.784, 7.913], [3.522, 6.887, 9.39], [7.73, 3.963, 14.465], [0.138, 5.9, 6.299], [1.889, 1.726, 8.37], [4.824, 8.964, 11.274], [4.656, 7.613, 8.48], [1.983, 6.954, 8.969], [3.439, 5.981, 11.675], [8.239, 4.035, 9.568], [2.177, 0.62, 5.694], [10.296, 10.442, 8.976], [6.023, 5.962, 15.065], [0.528, 8.982, 12.804], [9.483, 2.417, 10.972], [8.821, 9.131, 5.617], [3.919, 3.954, 6.046], [5.776, 3.847, 8.094], [0.394, 7.495, 5.949], [2.238, 0.575, 7.302], [6.264, 9.827, 5.434], [6.011, 2.12, 12.09], [7.304, 8.705, 6.062], [6.911, 0.588, 14.804], [0.578, 6.092, 9.396], [10.274, 6.953, 10.459], [8.771, 0.215, 9.505], [6.261, 5.526, 10.153], [3.55, 5.417, 10.114], [3.124, 1.067, 11.195], [7.601, 5.665, 6.144], [6.919, 4.729, 8.898], [8.579, 1.065, 10.862], [5.699, 8.697, 12.521], [7.612, 5.646, 7.767], [1.656, 0.944, 11.933], [9.173, 5.46, 5.698], [9.438, 0.327, 12.094], [2.057, 3.175, 7.685], [10.387, 9.056, 6.105], [0.605, 9.804, 10.226], [5.102, 0.3, 6.09], [6.273, 5.288, 11.794], [5.566, 8.991, 8.44], [4.768, 5.554, 12.423], [0.508, 10.233, 11.814], [9.528, 4.009, 10.583], [7.103, 7.134, 5.607], [8.311, 1.261, 15.394], [1.957, 2.213, 5.272], [6.614, 4.484, 15.457], [1.336, 4.87, 5.788], [5.721, 9.351, 9.983], [7.22, 6.359, 12.508], [2.864, 1.554, 9.668], [9.444, 4.638, 12.068], [3.645, 10.045, 11.391], [6.999, 1.335, 11.024], [5.024, 7.073, 16.69], [10.406, 0.557, 16.864], [8.637, 6.006, 18.849], [1.573, 6.095, 21.066], [4.927, 3.315, 18.767], [6.84, 2.292, 17.562], [8.573, 4.73, 22.542], [10.323, 3.43, 22.171], [5.076, 0.846, 21.07], [5.076, 4.727, 22.539], [10.189, 4.674, 18.497], [8.774, 0.538, 18.92], [1.379, 1.978, 16.184], [8.545, 6.896, 16.83], [6.821, 8.679, 22.168], [6.826, 3.434, 22.169], [6.52, 1.49, 13.472], [6.763, 4.145, 18.585], [6.822, 7.206, 20.777], [8.618, 3.377, 18.913], [1.572, 0.844, 21.071], [1.585, 5.575, 18.891], [1.572, 7.535, 22.592], [8.571, -0.523, 22.546], [6.703, 7.701, 14.035], [10.426, -0.638, 18.528], [10.321, 8.681, 22.17], [3.324, 1.956, 20.785], [10.323, 1.956, 20.783], [8.57, 7.536, 22.589], [5.077, 2.286, 22.596], [3.21, 5.95, 16.808], [8.74, 7.296, 14.756], [5.161, 5.844, 18.616], [4.79, 0.644, 18.811], [5.07, -0.523, 22.541], [10.323, 7.206, 20.779], [3.323, 7.208, 20.779], [3.102, 0.63, 16.74], [8.573, 6.094, 21.064], [3.43, 4.629, 18.38], [2.058, 6.074, 12.384], [5.072, 6.095, 21.065], [3.324, 3.43, 22.172], [2.907, 3.096, 17.168], [1.574, 4.726, 22.54], [4.924, 8.104, 14.925], [4.82, 1.95, 17.154], [7.466, 4.955, 16.824], [5.363, 3.58, 15.901], [1.582, 7.122, 17.114], [10.523, 3.03, 17.388], [8.574, 2.287, 22.596], [10.451, 5.919, 16.868], [10.32, 4.678, 20.584], [6.82, 7.794, 17.004], [8.573, 0.844, 21.071], [3.717, 8.52, 17.207], [1.572, 2.284, 22.599], [3.316, -0.572, 20.585], [5.568, 0.588, 15.69], [3.323, 4.679, 20.585], [10.319, -0.572, 20.586], [3.194, -0.496, 18.496], [5.073, 7.535, 22.592], [6.82, -0.571, 20.585], [8.775, 1.873, 17.493], [1.54, 0.611, 18.966], [1.57, -0.524, 22.544], [6.825, 4.679, 20.582], [6.826, 1.957, 20.782], [3.322, 8.682, 22.17], [6.44, 3.672, 11.975], [9.65, 8.526, 17.203], [3.214, -0.873, 15.059], [10.355, 6.684, 12.685], [1.344, 0.474, 14.741], [10.006, 9.576, 15.054], [7.475, 9.615, 14.39], [9.357, 2.807, 13.632], [0.629, 3.108, 14.769], [1.437, 8.18, 15.459]]}, "notes_on_the_results": {"known_limit": "Where our DFT code holds a lanthanide's 4f shell in the core, it uses pslibrary's PAW files with an added f projector. That projector was set by agreement with VASP, so a repeat in VASP isn't wholly independent. "}, "run_times": ["melt and quench of 2 cells with the learned potential PET-MAD, 64 runs (154 atoms): 2,827 to 5,290 s each on 4 vCPUs (AMD EPYC).", "r²SCAN relaxation in our DFT code, 128 runs (154 atoms): 116 to 854 s each on 16 vCPUs (AMD EPYC, Intel Xeon).", "HSE06 single point in our DFT code, 4 runs (154 atoms): 492 to 603 s each on 16 vCPUs (AMD EPYC)."]}